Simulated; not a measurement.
{"formula": "Nd10OSe14", "space_group": "I4_1/acd", "property": "relaxed structure and ground state", "method": {"name": "r²SCAN", "program": "our DFT code", "in_general": "The crystal is relaxed with density functional theory in our DFT code, a plane-wave PAW code, using r²SCAN, a meta-GGA functional, with spin. DFT starts from a learned potential's guess (PET-MAD or PET-OMat) where that lies near the starting structure, and from the starting structure too where the guess goes far. A few collinear magnetic orders are tried wherever a moment survives, and the relaxation keeps the starting symmetry unless such an order lowers it. All this is at 0 K, for perfectly ordered crystals, without zero-point energy, spin–orbit coupling, a Hubbard U or long-range dispersion forces.", "caveats": ["Holding 4f in the core leaves false steps in formation energy. Beyond La's own error against measurement, our sesquioxides in plain r²SCAN are bound too weakly by 0.4 eV for each Pr, 0.25 for Nd and 0.1 for Sm, and too strongly by up to 0.1 for Tb to Er and 0.2 for Tm.", "The steps are smaller in alloys. The energy above competing phases mostly cancels these steps. A frozen 4f shell overstates the lanthanides' contraction. In our r²SCAN tests against measured cells, insulators' volumes were typically 2% too large with Pr or Nd and 1 to 2% too small with Dy to Tm, against 0.5% too large with Y, La or Lu.", "Our PAW files hold the 4f electrons of Nd in the core, as those of a trivalent ion, so its 4f moments and levels are left out unless a method treats that shell by name."]}, "notes": ["Nd is calculated as trivalent, with its 4f electrons held in the core, so their moment and levels are left out. Its PAW file is pslibrary's, regenerated by Quantum ESPRESSO 7.5's atomic code with an added f projector that was set by agreement with VASP.", "Holding 4f in the core leaves false steps in formation energy. Beyond La's own error against measurement, our sesquioxides in plain r²SCAN are bound too weakly by 0.4 eV for each Pr, 0.25 for Nd and 0.1 for Sm, and too strongly by up to 0.1 for Tb to Er and 0.2 for Tm. Gd's and Lu's, with 4f in the valence, are 0.15 and 0.2 too weak on that scale. The steps are smaller in alloys. The energy above competing phases mostly cancels these steps. A frozen 4f shell overstates the lanthanides' contraction. In our r²SCAN tests against measured cells, insulators' volumes were typically 2% too large with Pr or Nd and 1 to 2% too small with Dy to Tm, against 0.5% too large with Y, La or Lu."], "values": {"volume_Å3_per_atom": 25.72, "density_g_per_cm3": 6.62, "formation_energy_eV_per_atom": -2.3, "band_gap_eV": 1.76, "least_direct_gap_eV": 1.79, "magnetic_order_without_4f_moments": "none"}, "structure": {"origin_choice": 2, "cell": {"a": 15.727, "c": 20.797}, "sites": [["Nd", "16f", 0.1342, 0.3842, 0.125], ["Nd", "32g", 0.0054, 0.1211, 0.8097], ["Nd", "32g", 0.129, 0.0275, 0.0473], ["O", "8a", 0, 0.25, 0.375], ["Se", "16e", 0.3526, 0, 0.25], ["Se", "32g", 0.0232, 0.1181, 0.5027], ["Se", "32g", 0.0381, 0.0702, 0.1718], ["Se", "32g", 0.156, 0.0721, 0.9069]], "relaxed_in": "r²SCAN", "starting_structure": "a measured one from the Crystallography Open Database", "before_relaxation": {"space_group": "I4_1/acd", "origin_choice": 2, "cell": {"a": 15.598, "c": 20.629}, "sites": [["Nd", "16f", 0.1338, 0.3838, 0.125], ["Nd", "32g", 0.0046, 0.1208, 0.8093], ["Nd", "32g", 0.1296, 0.0269, 0.0474], ["O", "8a", 0, 0.25, 0.375], ["Se", "16e", 0.354, 0, 0.25], ["Se", "32g", 0.0225, 0.1188, 0.5024], ["Se", "32g", 0.0388, 0.0706, 0.1716], ["Se", "32g", 0.157, 0.0711, 0.9073]]}}, "measured": ["The calculation began from the structure of COD 1508489 (Weber et al., Crystals, 2012, doi:10.3390/cryst2031136)."], "notes_on_the_results": {"notes": ["Relaxed Nd₁₀OSe₁₄: space group I4_1/acd, 100 atoms in the primitive cell, 25.72 Å³ per atom, 6.62 g/cm³", "Neighbours: Nd1 has 8 Se at 2.97 to 3.18 Å. Nd2 has 1 O at 2.44 Å and 7 Se at 2.90 to 3.47 Å [1 more Se at 4.04 Å]. Nd3 has 8 Se (7 at 2.94 to 3.08 and 1 at 3.58 Å) and 1 Nd at 3.84 Å. O has 4 Nd at 2.44 Å. Se1 has 6 Nd (2 at 2.96, 2 at 3.18 and 2 at 3.19 Å). Se2 has 5 Nd (4 at 2.90 to 3.09 and 1 at 3.47 Å). Se3 has 5 Nd at 2.97 to 3.11 Å. Se4 has 6 Nd at 3.00 to 3.58 Å.", "Formation energy: −2.300 eV per atom, from double hcp Nd (space group P6_3/mmc), O₂ molecules and trigonal Se (space group P3_121).", "Magnetism: no moments survive from a start with parallel spins. Nd's 4f moment is left out, since its 4f electrons are held in the core.", "Band gap (r²SCAN): 1.76 eV, indirect, from Γ to a point near k = (0, 0, 0.33). At their nearest, the two edges' k-points lie 0.10 Å⁻¹ apart. The least direct gap is 1.79 eV, at Γ. Here k is in the reciprocal axes of the conventional cell."]}, "run_times": {"this_calculation": ["The learned potential PET-OMat, first guess at the structure, which DFT may not use (100 atoms): 11 s on 4 vCPUs (AMD EPYC).", "Our DFT code, r²SCAN single point, 2 runs (100 atoms): 66 s (16 k-points) and 78 s (4 k-points, spin-polarised) on 16 vCPUs (Intel Xeon).", "Our DFT code, r²SCAN relaxation (100 atoms, 4 k-points, 6 steps): 82 s on 16 vCPUs (Intel Xeon).", "Our DFT code, r²SCAN single point with band energies, 2 runs (100 atoms, 4 k-points): 74 s (bands at 14 k-points) and 1.9 min (bands at 25 k-points) on 16 vCPUs (AMD EPYC).", "Together these used 1.8 vCPU-hours."]}}